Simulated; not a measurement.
{"material": "amorphous AlNbO₄ on 4H-SiC", "family": "amorphous insulators on GaN and silicon carbide", "design": {"channel": "4H-SiC", "host": "Nb", "guest": "Al", "share": 0.5, "nitrogen": 0}, "what": "one periodic stack of amorphous AlNbO₄ and 4H-SiC(0001), with two interfaces", "formula": "Al17Nb17C120H24O80Si120", "method": "Quenched from the melt with the learned potential PET-MAD, and partly relaxed in r²SCAN with the channel's inner planes held. The barriers use this stack's line-up, HSE06 edges for the channel, and dielectric-dependent PBE0 edges for the vibrating glass. The channel is two mirrored halves, whose backs are capped with hydrogen and face each other across a gap.", "check_against_measurements": {"summary": "Barriers for holes were compared with 18 photoemission values from three groups, mostly of simple oxides on GaN. A change of insulator within one group's values was 0.63 eV off, against 1.03 eV for predicting no change, but among the metal oxides alone it was hardly better than predicting no change. Barriers for electrons failed the same check (1.6 eV off, no better than no change), and oxynitrides, the interface's own dipole and the other properties are unchecked.", "properties": {"barrier for holes": {"bar": "missed, with an error in a change of 0.63 eV, where 0.5 was allowed and predicting no change gives 1.03", "least_change_taken_as_resolved": "0.65 eV"}}, "failed": {"barrier for electrons": "an error in a change of 1.63 eV, against a bar of 0.50 and 1.60 for predicting no change"}}, "known_limit": "Against 12 measured cases on GaN and SiC, ten of this method's conduction edges were within about 0.8 eV, as often high as low. MgO's was about 3 eV too low, and that of an oxide of Al and Ti 1.5 eV too high. So a change in the barrier for electrons between insulators was no better than predicting none.", "caveats": ["By our own rule, a cell is partly crystallised if its cations' strongest Bragg peak is over half a perfect crystal's. Glassy ones have 0.15 to 0.4 of it, and some lie between.", "The hybrid's gaps of these glasses can miss those of real films by about 2 eV either way. Silica's is 9.9 eV against a measured 8.9 (Afanas'ev and Stesmans, 2000), and MgO's barriers on GaN are 2.3 eV for holes and 0.1 for electrons, against a measured 1.2 and 2.8 (Supardan and colleagues, 2019)."], "against_photoemission": "This very pair wasn't compared. In the check's Al₂O₃ on 4H-SiC, the insulator's conduction edge over the channel's valence edge is 0.82 eV below one group's measured value, and the barrier for holes is 0.71 eV above one group's measured value. In the check's Al₂Hf₂O₇ on 4H-SiC, the insulator's conduction edge over the channel's valence edge is 0.24 eV below one group's measured value, and the barrier for holes is 1.01 eV above one group's measured value. This design may miss by another amount.", "quench_ps": 13.8, "partly_crystallised": false, "strongest_bragg_peak_of_the_cations": 0.268, "barriers_ev": {"electrons": -0.249, "holes": 2.981}, "r2scan_gap_at_one_k_point_ev": 1.59, "largest_force_left_ev_angstrom": 0.126, "structure_from_learned_potential": {"lattice_angstrom": [[9.228, 5.328, 0.0], [-9.228, 5.328, 0.0], [0.0, 0.0, 45.621]], "sites_fractional": [["Si", 0.9994, 0.5021, 0.6], ["Si", 0.1668, 0.8369, 0.6002], ["Si", 0.9985, 0.0022, 0.6006], ["Si", 0.172, 0.3398, 0.6021], ["Si", 0.3311, 0.6659, 0.6017], ["Si", 0.3359, 0.1695, 0.6007], ["Si", 0.5009, 0.4998, 0.5999], ["Si", 0.6697, 0.837, 0.6025], ["Si", 0.4992, 0.0015, 0.6006], ["Si", 0.6678, 0.3327, 0.5992], ["Si", 0.8368, 0.6701, 0.6006], ["Si", 0.8314, 0.1647, 0.6008], ["C", 0.1662, 0.6692, 0.587], ["C", 0.3335, 0.0018, 0.5867], ["C", 0.1681, 0.1695, 0.588], ["C", 0.3362, 0.503, 0.5865], ["C", 0.5, 0.834, 0.5882], ["C", 0.5014, 0.3336, 0.5861], ["C", 0.6685, 0.6688, 0.5879], ["C", 0.8339, 0.0019, 0.5863], ["C", 0.6668, 0.1664, 0.5863], ["C", 0.8327, 0.5017, 0.5864], ["C", 0.0008, 0.8363, 0.5865], ["C", 0.0004, 0.334, 0.5879], ["Si", 0.1667, 0.6672, 0.5457], ["Si", 0.3333, 0.0002, 0.5455], ["Si", 0.1668, 0.1673, 0.5461], ["Si", 0.3338, 0.5006, 0.5456], ["Si", 0.5001, 0.8333, 0.5463], ["Si", 0.4999, 0.3332, 0.5452], ["Si", 0.6669, 0.6673, 0.5461], ["Si", 0.8333, 0.0003, 0.5456], ["Si", 0.6667, 0.1662, 0.5453], ["Si", 0.8331, 0.5004, 0.5453], ["Si", 1.0, 0.8338, 0.5454], ["Si", 0.0001, 0.3331, 0.5461], ["C", 0.1667, 0.5, 0.5318], ["C", 0.3333, 0.8333, 0.5318], ["C", 0.1667, 1.0, 0.5318], ["C", 0.3333, 0.3333, 0.5318], ["C", 0.5, 0.6667, 0.5318], ["C", 0.5, 0.1667, 0.5318], ["C", 0.6667, 0.5, 0.5318], ["C", 0.8333, 0.8333, 0.5318], ["C", 0.6667, 1.0, 0.5318], ["C", 0.8333, 0.3333, 0.5318], ["C", 0.0, 0.6667, 0.5318], ["C", 0.0, 0.1667, 0.5318], ["Si", 0.1667, 0.5, 0.4903], ["Si", 0.3333, 0.8333, 0.4903], ["Si", 0.1667, 1.0, 0.4903], ["Si", 0.3333, 0.3333, 0.4903], ["Si", 0.5, 0.6667, 0.4903], ["Si", 0.5, 0.1667, 0.4903], ["Si", 0.6667, 0.5, 0.4903], ["Si", 0.8333, 0.8333, 0.4903], ["Si", 0.6667, 1.0, 0.4903], ["Si", 0.8333, 0.3333, 0.4903], ["Si", 0.0, 0.6667, 0.4903], ["Si", 0.0, 0.1667, 0.4903], ["C", 0.1667, 0.6667, 0.4765], ["C", 0.3333, 0.0, 0.4765], ["C", 0.1667, 0.1667, 0.4765], ["C", 0.3333, 0.5, 0.4765], ["C", 0.5, 0.8333, 0.4765], ["C", 0.5, 0.3333, 0.4765], ["C", 0.6667, 0.6667, 0.4765], ["C", 0.8333, 0.0, 0.4765], ["C", 0.6667, 0.1667, 0.4765], ["C", 0.8333, 0.5, 0.4765], ["C", 0.0, 0.8333, 0.4765], ["C", 0.0, 0.3333, 0.4765], ["Si", 0.1667, 0.6667, 0.4351], ["Si", 0.3333, 0.0, 0.4351], ["Si", 0.1667, 0.1667, 0.4351], ["Si", 0.3333, 0.5, 0.4351], ["Si", 0.5, 0.8333, 0.4351], ["Si", 0.5, 0.3333, 0.4351], ["Si", 0.6667, 0.6667, 0.4351], ["Si", 0.8333, 0.0, 0.4351], ["Si", 0.6667, 0.1667, 0.4351], ["Si", 0.8333, 0.5, 0.4351], ["Si", 0.0, 0.8333, 0.4351], ["Si", 0.0, 0.3333, 0.4351], ["C", 1.0, 0.5, 0.4214], ["C", 0.1667, 0.8333, 0.4214], ["C", 0.0, 0.0, 0.4214], ["C", 0.1667, 0.3333, 0.4214], ["C", 0.3333, 0.6667, 0.4214], ["C", 0.3333, 0.1667, 0.4214], ["C", 0.5, 0.5, 0.4214], ["C", 0.6667, 0.8333, 0.4214], ["C", 0.5, 1.0, 0.4214], ["C", 0.6667, 0.3333, 0.4214], ["C", 0.8333, 0.6667, 0.4214], ["C", 0.8333, 0.1667, 0.4214], ["Si", 1.0, 0.5, 0.3799], ["Si", 0.1667, 0.8333, 0.3799], ["Si", 0.0, 0.0, 0.3799], ["Si", 0.1667, 0.3333, 0.3799], ["Si", 0.3333, 0.6667, 0.3799], ["Si", 0.3333, 0.1667, 0.3799], ["Si", 0.5, 0.5, 0.3799], ["Si", 0.6667, 0.8333, 0.3799], ["Si", 0.5, 1.0, 0.3799], ["Si", 0.6667, 0.3333, 0.3799], ["Si", 0.8333, 0.6667, 0.3799], ["Si", 0.8333, 0.1667, 0.3799], ["C", 0.1667, 0.6667, 0.3661], ["C", 0.3333, 0.0, 0.3661], ["C", 0.1667, 0.1667, 0.3661], ["C", 0.3333, 0.5, 0.3661], ["C", 0.5, 0.8333, 0.3661], ["C", 0.5, 0.3333, 0.3661], ["C", 0.6667, 0.6667, 0.3661], ["C", 0.8333, 0.0, 0.3661], ["C", 0.6667, 0.1667, 0.3661], ["C", 0.8333, 0.5, 0.3661], ["C", 0.0, 0.8333, 0.3661], ["C", 0.0, 0.3333, 0.3661], ["H", 0.1667, 0.6667, 0.3427], ["H", 0.3333, 0.0, 0.3427], ["H", 0.1667, 0.1667, 0.3427], ["H", 0.3333, 0.5, 0.3427], ["H", 0.5, 0.8333, 0.3427], ["H", 0.5, 0.3333, 0.3427], ["H", 0.6667, 0.6667, 0.3427], ["H", 0.8333, 0.0, 0.3427], ["H", 0.6667, 0.1667, 0.3427], ["H", 0.8333, 0.5, 0.3427], ["H", 0.0, 0.8333, 0.3427], ["H", 0.0, 0.3333, 0.3427], ["Si", 0.9995, 0.5034, 0.0003], ["Si", 0.1693, 0.836, 0.9986], ["Si", 0.9948, 0.0013, 0.0005], ["Si", 0.1636, 0.3322, 0.0023], ["Si", 0.3239, 0.6622, 0.0019], ["Si", 0.3385, 0.174, 0.9964], ["Si", 0.4967, 0.5066, 0.9997], ["Si", 0.6604, 0.8344, 0.0007], ["Si", 0.495, 0.0039, 0.9982], ["Si", 0.6635, 0.3362, 0.998], ["Si", 0.8308, 0.6732, 0.999], ["Si", 0.8282, 0.1682, 0.0025], ["C", 0.1623, 0.668, 0.0147], ["C", 0.3318, 0.0059, 0.0129], ["C", 0.167, 0.1664, 0.0124], ["C", 0.329, 0.4988, 0.0152], ["C", 0.493, 0.8338, 0.0131], ["C", 0.4991, 0.3387, 0.0126], ["C", 0.6647, 0.6697, 0.0142], ["C", 0.8286, 0.0009, 0.0146], ["C", 0.6617, 0.1689, 0.0136], ["C", 0.8315, 0.5035, 0.0118], ["C", 0.0002, 0.8358, 0.0129], ["C", 0.9974, 0.3349, 0.0145], ["Si", 0.1659, 0.6672, 0.0555], ["Si", 0.3332, 0.0016, 0.0543], ["Si", 0.1677, 0.1662, 0.0547], ["Si", 0.3329, 0.4997, 0.0559], ["Si", 0.4987, 0.8338, 0.0549], ["Si", 0.4997, 0.3339, 0.0543], ["Si", 0.6664, 0.6669, 0.0552], ["Si", 0.8323, 0.9997, 0.0556], ["Si", 0.665, 0.1669, 0.055], ["Si", 0.8327, 0.5007, 0.0544], ["Si", 0.0004, 0.8336, 0.0546], ["Si", 0.9997, 0.334, 0.0557], ["C", 0.1667, 0.5, 0.0689], ["C", 0.3333, 0.8333, 0.0689], ["C", 0.1667, 1.0, 0.0689], ["C", 0.3333, 0.3333, 0.0689], ["C", 0.5, 0.6667, 0.0689], ["C", 0.5, 0.1667, 0.0689], ["C", 0.6667, 0.5, 0.0689], ["C", 0.8333, 0.8333, 0.0689], ["C", 0.6667, 1.0, 0.0689], ["C", 0.8333, 0.3333, 0.0689], ["C", 0.0, 0.6667, 0.0689], ["C", 0.0, 0.1667, 0.0689], ["Si", 0.1667, 0.5, 0.1104], ["Si", 0.3333, 0.8333, 0.1104], ["Si", 0.1667, 1.0, 0.1104], ["Si", 0.3333, 0.3333, 0.1104], ["Si", 0.5, 0.6667, 0.1104], ["Si", 0.5, 0.1667, 0.1104], ["Si", 0.6667, 0.5, 0.1104], ["Si", 0.8333, 0.8333, 0.1104], ["Si", 0.6667, 1.0, 0.1104], ["Si", 0.8333, 0.3333, 0.1104], ["Si", 0.0, 0.6667, 0.1104], ["Si", 0.0, 0.1667, 0.1104], ["C", 0.1667, 0.6667, 0.1242], ["C", 0.3333, 0.0, 0.1242], ["C", 0.1667, 0.1667, 0.1242], ["C", 0.3333, 0.5, 0.1242], ["C", 0.5, 0.8333, 0.1242], ["C", 0.5, 0.3333, 0.1242], ["C", 0.6667, 0.6667, 0.1242], ["C", 0.8333, 0.0, 0.1242], ["C", 0.6667, 0.1667, 0.1242], ["C", 0.8333, 0.5, 0.1242], ["C", 0.0, 0.8333, 0.1242], ["C", 0.0, 0.3333, 0.1242], ["Si", 0.1667, 0.6667, 0.1656], ["Si", 0.3333, 0.0, 0.1656], ["Si", 0.1667, 0.1667, 0.1656], ["Si", 0.3333, 0.5, 0.1656], ["Si", 0.5, 0.8333, 0.1656], ["Si", 0.5, 0.3333, 0.1656], ["Si", 0.6667, 0.6667, 0.1656], ["Si", 0.8333, 0.0, 0.1656], ["Si", 0.6667, 0.1667, 0.1656], ["Si", 0.8333, 0.5, 0.1656], ["Si", 0.0, 0.8333, 0.1656], ["Si", 0.0, 0.3333, 0.1656], ["C", 1.0, 0.5, 0.1793], ["C", 0.1667, 0.8333, 0.1793], ["C", 0.0, 0.0, 0.1793], ["C", 0.1667, 0.3333, 0.1793], ["C", 0.3333, 0.6667, 0.1793], ["C", 0.3333, 0.1667, 0.1793], ["C", 0.5, 0.5, 0.1793], ["C", 0.6667, 0.8333, 0.1793], ["C", 0.5, 1.0, 0.1793], ["C", 0.6667, 0.3333, 0.1793], ["C", 0.8333, 0.6667, 0.1793], ["C", 0.8333, 0.1667, 0.1793], ["Si", 1.0, 0.5, 0.2208], ["Si", 0.1667, 0.8333, 0.2208], ["Si", 0.0, 0.0, 0.2208], ["Si", 0.1667, 0.3333, 0.2208], ["Si", 0.3333, 0.6667, 0.2208], ["Si", 0.3333, 0.1667, 0.2208], ["Si", 0.5, 0.5, 0.2208], ["Si", 0.6667, 0.8333, 0.2208], ["Si", 0.5, 1.0, 0.2208], ["Si", 0.6667, 0.3333, 0.2208], ["Si", 0.8333, 0.6667, 0.2208], ["Si", 0.8333, 0.1667, 0.2208], ["C", 0.1667, 0.6667, 0.2346], ["C", 0.3333, 0.0, 0.2346], ["C", 0.1667, 0.1667, 0.2346], ["C", 0.3333, 0.5, 0.2346], ["C", 0.5, 0.8333, 0.2346], ["C", 0.5, 0.3333, 0.2346], ["C", 0.6667, 0.6667, 0.2346], ["C", 0.8333, 0.0, 0.2346], ["C", 0.6667, 0.1667, 0.2346], ["C", 0.8333, 0.5, 0.2346], ["C", 0.0, 0.8333, 0.2346], ["C", 0.0, 0.3333, 0.2346], ["H", 0.1667, 0.6667, 0.258], ["H", 0.3333, 0.0, 0.258], ["H", 0.1667, 0.1667, 0.258], ["H", 0.3333, 0.5, 0.258], ["H", 0.5, 0.8333, 0.258], ["H", 0.5, 0.3333, 0.258], ["H", 0.6667, 0.6667, 0.258], ["H", 0.8333, 0.0, 0.258], ["H", 0.6667, 0.1667, 0.258], ["H", 0.8333, 0.5, 0.258], ["H", 0.0, 0.8333, 0.258], ["H", 0.0, 0.3333, 0.258], ["O", 0.0383, 0.8014, 0.7947], ["O", 0.7972, 0.0085, 0.9167], ["Al", 0.2944, 0.3203, 0.803], ["O", 0.8306, 0.7011, 0.9634], ["O", 0.0398, 0.0563, 0.8161], ["Al", 0.4551, 0.1512, 0.7975], ["O", 0.4867, 0.5315, 0.9648], ["Al", 0.3699, 0.7963, 0.8043], ["O", 0.1591, 0.6354, 0.7306], ["O", 0.4352, 0.813, 0.9248], ["O", 0.6541, 0.0077, 0.6812], ["O", 0.7638, 0.2138, 0.7284], ["O", 0.5082, 0.9289, 0.7355], ["O", 0.8072, 0.1429, 0.6369], ["Al", 0.0193, 0.6774, 0.7233], ["O", 0.0172, 0.4998, 0.9642], ["O", 0.6882, 0.8499, 0.6373], ["O", 0.6719, 0.4766, 0.6796], ["O", 0.3499, 0.9591, 0.8069], ["O", 0.5506, 0.8481, 0.8129], ["Nb", 0.6841, 0.833, 0.8367], ["O", 0.5145, 0.2771, 0.8266], ["Nb", 0.1356, 0.4517, 0.9403], ["O", 0.1374, 0.1534, 0.7261], ["O", 0.3031, 0.523, 0.9166], ["O", 0.9067, 0.1148, 0.6939], ["Al", 0.336, 0.8978, 0.9388], ["O", 0.8212, 0.962, 0.7417], ["Al", 0.425, 0.2981, 0.8586], ["Al", 0.214, 0.3316, 0.7133], ["O", 0.8234, 0.6848, 0.8791], ["Nb", 0.791, 0.1679, 0.927], ["O", 0.9971, 0.4825, 0.7902], ["O", 0.2893, 0.1548, 0.7902], ["O", 0.6728, 0.3254, 0.6356], ["Al", 0.2471, 0.5089, 0.6618], ["O", 0.5828, 0.2033, 0.7704], ["O", 0.3645, 0.6274, 0.6914], ["O", 0.9883, 0.6778, 0.6842], ["O", 0.2999, 0.4515, 0.7434], ["O", 0.3634, 0.1964, 0.9601], ["Nb", 0.038, 0.1586, 0.8504], ["Nb", 0.0606, 0.5026, 0.8294], ["O", 0.8754, 0.8733, 0.6831], ["O", 0.4872, 0.0109, 0.9627], ["O", 0.091, 0.8782, 0.8529], ["Nb", 0.3254, 0.983, 0.6685], ["O", 0.315, 0.6855, 0.7724], ["Al", 0.1432, 0.9624, 0.8917], ["Al", 0.818, 0.9919, 0.6604], ["O", 0.3024, 0.634, 0.9661], ["O", 0.9775, 0.3277, 0.9152], ["Al", 0.9383, 0.2934, 0.7035], ["O", 0.9824, 0.9889, 0.6364], ["Al", 0.6136, 0.4909, 0.8186], ["Nb", 0.7021, 0.3958, 0.7561], ["O", 0.098, 0.1039, 0.8822], ["Nb", 0.6988, 0.0243, 0.722], ["O", 0.5034, 0.1689, 0.6796], ["Nb", 0.4765, 0.676, 0.9375], ["Nb", 0.3778, 0.7253, 0.7252], ["Al", 0.6443, 0.599, 0.887], ["O", 0.5543, 0.483, 0.8563], ["Nb", 0.8434, 0.8511, 0.9379], ["O", 0.4975, 0.019, 0.6365], ["O", 0.4684, 0.4769, 0.7941], ["O", 0.4989, 0.4782, 0.6356], ["O", 0.1883, 0.8295, 0.9637], ["O", 0.7566, 0.7037, 0.8236], ["O", 0.3526, 0.1777, 0.6367], ["O", 0.3307, 0.8571, 0.6931], ["O", 0.7314, 0.4858, 0.7914], ["O", 0.1554, 0.3293, 0.9654], ["Al", 0.4837, 0.5327, 0.7555], ["O", 0.5714, 0.4436, 0.7412], ["O", 0.6497, 0.7122, 0.9176], ["O", 0.398, 0.2144, 0.8922], ["O", 0.5982, 0.4524, 0.9141], ["O", 0.1205, 0.3938, 0.6894], ["O", 0.6562, 0.3325, 0.9625], ["O", 0.0167, 0.8349, 0.7335], ["O", 0.1876, 0.3603, 0.6369], ["O", 0.6521, 0.8303, 0.9648], ["O", 0.3114, 0.6527, 0.6366], ["O", 0.265, 0.2789, 0.8412], ["O", 0.8288, 0.0197, 0.8503], ["O", 0.5326, 0.7007, 0.7403], ["Al", 0.0003, 0.849, 0.6585], ["Nb", 0.1391, 0.4816, 0.7644], ["O", 0.9848, 0.5057, 0.6356], ["O", 0.8242, 0.1746, 0.9666], ["O", 0.8252, 0.3276, 0.6787], ["O", 0.2407, 0.6655, 0.8295], ["O", 0.871, 0.5099, 0.7335], ["Nb", 0.8521, 0.5082, 0.6644], ["Al", 0.661, 0.1586, 0.6584], ["Al", 0.9098, 0.7115, 0.8473], ["O", 0.3558, 0.3509, 0.6894], ["O", 0.9684, 0.9976, 0.9651], ["O", 0.5818, 0.7312, 0.8667], ["O", 0.2749, 0.9421, 0.9079], ["O", 0.0246, 0.3356, 0.7395], ["O", 0.1644, 0.8559, 0.6364], ["Nb", 0.1528, 0.9587, 0.8127], ["O", 0.1733, 0.3853, 0.7966], ["O", 0.0268, 0.3341, 0.8512], ["O", 0.6376, 0.1895, 0.9127], ["Nb", 0.4846, 0.3427, 0.6648], ["Nb", 0.9773, 0.9749, 0.7188], ["Nb", 0.5162, 0.2709, 0.9282], ["O", 0.9895, 0.881, 0.9148], ["O", 0.862, 0.6779, 0.6367], ["O", 0.9416, 0.5657, 0.8427], ["O", 0.1592, 0.9797, 0.6818]]}, "structure_after_r2scan": {"lattice_angstrom": [[9.228, 5.328, 0.0], [-9.228, 5.328, 0.0], [0.0, 0.0, 45.621]], "sites_fractional": [["Si", 0.9999, 0.4978, 0.5997], ["Si", 0.1678, 0.8345, 0.5994], ["Si", 0.999, 0.002, 0.5992], ["Si", 0.1726, 0.3367, 0.6019], ["Si", 0.3319, 0.6625, 0.6022], ["Si", 0.3363, 0.1668, 0.6005], ["Si", 0.5014, 0.4969, 0.6002], ["Si", 0.67, 0.8334, 0.6023], ["Si", 0.4994, 0.9977, 0.6004], ["Si", 0.6676, 0.329, 0.5993], ["Si", 0.8383, 0.6667, 0.6008], ["Si", 0.8316, 0.162, 0.6004], ["C", 0.167, 0.6664, 0.5873], ["C", 0.3344, 0.9995, 0.5866], ["C", 0.1691, 0.1676, 0.5877], ["C", 0.337, 0.5008, 0.5867], ["C", 0.5, 0.8307, 0.5884], ["C", 0.5021, 0.3316, 0.5864], ["C", 0.6694, 0.6656, 0.5883], ["C", 0.8333, 0.9993, 0.5859], ["C", 0.6667, 0.1637, 0.5864], ["C", 0.833, 0.4985, 0.5867], ["C", 0.0009, 0.8344, 0.5865], ["C", 0.001, 0.3308, 0.5878], ["Si", 0.167, 0.6667, 0.5457], ["Si", 0.3335, 0.9999, 0.5453], ["Si", 0.1672, 0.1672, 0.5458], ["Si", 0.3341, 0.5004, 0.5457], ["Si", 0.4999, 0.8324, 0.5463], ["Si", 0.5002, 0.3329, 0.5453], ["Si", 0.6671, 0.6666, 0.5461], ["Si", 0.833, 0.9999, 0.5453], ["Si", 0.6666, 0.1658, 0.5452], ["Si", 0.8328, 0.4998, 0.5453], ["Si", 0.9998, 0.8333, 0.5453], ["Si", 0.0002, 0.3325, 0.5459], ["C", 0.1667, 0.5, 0.5318], ["C", 0.3333, 0.8333, 0.5318], ["C", 0.1667, 1.0, 0.5318], ["C", 0.3333, 0.3333, 0.5318], ["C", 0.5, 0.6667, 0.5318], ["C", 0.5, 0.1667, 0.5318], ["C", 0.6667, 0.5, 0.5318], ["C", 0.8333, 0.8333, 0.5318], ["C", 0.6667, 1.0, 0.5318], ["C", 0.8333, 0.3333, 0.5318], ["C", 0.0, 0.6667, 0.5318], ["C", 0.0, 0.1667, 0.5318], ["Si", 0.1667, 0.5, 0.4903], ["Si", 0.3333, 0.8333, 0.4903], ["Si", 0.1667, 1.0, 0.4903], ["Si", 0.3333, 0.3333, 0.4903], ["Si", 0.5, 0.6667, 0.4903], ["Si", 0.5, 0.1667, 0.4903], ["Si", 0.6667, 0.5, 0.4903], ["Si", 0.8333, 0.8333, 0.4903], ["Si", 0.6667, 1.0, 0.4903], ["Si", 0.8333, 0.3333, 0.4903], ["Si", 0.0, 0.6667, 0.4903], ["Si", 0.0, 0.1667, 0.4903], ["C", 0.1667, 0.6667, 0.4765], ["C", 0.3333, 0.0, 0.4765], ["C", 0.1667, 0.1667, 0.4765], ["C", 0.3333, 0.5, 0.4765], ["C", 0.5, 0.8333, 0.4765], ["C", 0.5, 0.3333, 0.4765], ["C", 0.6667, 0.6667, 0.4765], ["C", 0.8333, 0.0, 0.4765], ["C", 0.6667, 0.1667, 0.4765], ["C", 0.8333, 0.5, 0.4765], ["C", 0.0, 0.8333, 0.4765], ["C", 0.0, 0.3333, 0.4765], ["Si", 0.1667, 0.6667, 0.4351], ["Si", 0.3333, 0.0, 0.4351], ["Si", 0.1667, 0.1667, 0.4351], ["Si", 0.3333, 0.5, 0.4351], ["Si", 0.5, 0.8333, 0.4351], ["Si", 0.5, 0.3333, 0.4351], ["Si", 0.6667, 0.6667, 0.4351], ["Si", 0.8333, 0.0, 0.4351], ["Si", 0.6667, 0.1667, 0.4351], ["Si", 0.8333, 0.5, 0.4351], ["Si", 0.0, 0.8333, 0.4351], ["Si", 0.0, 0.3333, 0.4351], ["C", 1.0, 0.5, 0.4214], ["C", 0.1667, 0.8333, 0.4214], ["C", 0.0, 0.0, 0.4214], ["C", 0.1667, 0.3333, 0.4214], ["C", 0.3333, 0.6667, 0.4214], ["C", 0.3333, 0.1667, 0.4214], ["C", 0.5, 0.5, 0.4214], ["C", 0.6667, 0.8333, 0.4214], ["C", 0.5, 1.0, 0.4214], ["C", 0.6667, 0.3333, 0.4214], ["C", 0.8333, 0.6667, 0.4214], ["C", 0.8333, 0.1667, 0.4214], ["Si", 1.0, 0.5, 0.3799], ["Si", 0.1667, 0.8333, 0.3799], ["Si", 0.0, 0.0, 0.3799], ["Si", 0.1667, 0.3333, 0.3799], ["Si", 0.3333, 0.6667, 0.3799], ["Si", 0.3333, 0.1667, 0.3799], ["Si", 0.5, 0.5, 0.3799], ["Si", 0.6667, 0.8333, 0.3799], ["Si", 0.5, 1.0, 0.3799], ["Si", 0.6667, 0.3333, 0.3799], ["Si", 0.8333, 0.6667, 0.3799], ["Si", 0.8333, 0.1667, 0.3799], ["C", 0.1667, 0.6667, 0.3661], ["C", 0.3333, 0.0, 0.3661], ["C", 0.1667, 0.1667, 0.3661], ["C", 0.3333, 0.5, 0.3661], ["C", 0.5, 0.8333, 0.3661], ["C", 0.5, 0.3333, 0.3661], ["C", 0.6667, 0.6667, 0.3661], ["C", 0.8333, 0.0, 0.3661], ["C", 0.6667, 0.1667, 0.3661], ["C", 0.8333, 0.5, 0.3661], ["C", 0.0, 0.8333, 0.3661], ["C", 0.0, 0.3333, 0.3661], ["H", 0.1667, 0.6667, 0.3427], ["H", 0.3333, 0.0, 0.3427], ["H", 0.1667, 0.1667, 0.3427], ["H", 0.3333, 0.5, 0.3427], ["H", 0.5, 0.8333, 0.3427], ["H", 0.5, 0.3333, 0.3427], ["H", 0.6667, 0.6667, 0.3427], ["H", 0.8333, 0.0, 0.3427], ["H", 0.6667, 0.1667, 0.3427], ["H", 0.8333, 0.5, 0.3427], ["H", 0.0, 0.8333, 0.3427], ["H", 0.0, 0.3333, 0.3427], ["Si", 0.0016, 0.5022, 0.0004], ["Si", 0.1701, 0.8343, 0.9991], ["Si", 0.9967, 0.9991, 0.0005], ["Si", 0.1648, 0.3317, 0.0024], ["Si", 0.3266, 0.6628, 0.0016], ["Si", 0.3379, 0.1707, 0.9977], ["Si", 0.4979, 0.5049, 0.0005], ["Si", 0.6633, 0.8325, 0.0007], ["Si", 0.4953, 0.0026, 0.9982], ["Si", 0.6655, 0.3346, 0.9991], ["Si", 0.8321, 0.6705, 0.0], ["Si", 0.8302, 0.1665, 0.0022], ["C", 0.1645, 0.6669, 0.0147], ["C", 0.3327, 0.0039, 0.0134], ["C", 0.1674, 0.1655, 0.0125], ["C", 0.3299, 0.4987, 0.0151], ["C", 0.4959, 0.8337, 0.0127], ["C", 0.5001, 0.3371, 0.0129], ["C", 0.6658, 0.668, 0.0146], ["C", 0.8306, 0.9998, 0.0143], ["C", 0.6633, 0.1668, 0.0135], ["C", 0.8332, 0.5018, 0.0123], ["C", 0.0016, 0.8344, 0.0133], ["C", 0.9983, 0.3334, 0.0144], ["Si", 0.1661, 0.6668, 0.0555], ["Si", 0.3333, 0.0011, 0.0546], ["Si", 0.1674, 0.1659, 0.0548], ["Si", 0.3328, 0.4997, 0.0558], ["Si", 0.499, 0.8337, 0.0548], ["Si", 0.4999, 0.3337, 0.0546], ["Si", 0.6666, 0.6667, 0.0554], ["Si", 0.8325, 0.9994, 0.0555], ["Si", 0.6651, 0.1662, 0.055], ["Si", 0.8333, 0.5004, 0.0546], ["Si", 0.0006, 0.8335, 0.0548], ["Si", 0.9998, 0.3336, 0.0556], ["C", 0.1667, 0.5, 0.0689], ["C", 0.3333, 0.8333, 0.0689], ["C", 0.1667, 1.0, 0.0689], ["C", 0.3333, 0.3333, 0.0689], ["C", 0.5, 0.6667, 0.0689], ["C", 0.5, 0.1667, 0.0689], ["C", 0.6667, 0.5, 0.0689], ["C", 0.8333, 0.8333, 0.0689], ["C", 0.6667, 1.0, 0.0689], ["C", 0.8333, 0.3333, 0.0689], ["C", 0.0, 0.6667, 0.0689], ["C", 0.0, 0.1667, 0.0689], ["Si", 0.1667, 0.5, 0.1104], ["Si", 0.3333, 0.8333, 0.1104], ["Si", 0.1667, 1.0, 0.1104], ["Si", 0.3333, 0.3333, 0.1104], ["Si", 0.5, 0.6667, 0.1104], ["Si", 0.5, 0.1667, 0.1104], ["Si", 0.6667, 0.5, 0.1104], ["Si", 0.8333, 0.8333, 0.1104], ["Si", 0.6667, 1.0, 0.1104], ["Si", 0.8333, 0.3333, 0.1104], ["Si", 0.0, 0.6667, 0.1104], ["Si", 0.0, 0.1667, 0.1104], ["C", 0.1667, 0.6667, 0.1242], ["C", 0.3333, 0.0, 0.1242], ["C", 0.1667, 0.1667, 0.1242], ["C", 0.3333, 0.5, 0.1242], ["C", 0.5, 0.8333, 0.1242], ["C", 0.5, 0.3333, 0.1242], ["C", 0.6667, 0.6667, 0.1242], ["C", 0.8333, 0.0, 0.1242], ["C", 0.6667, 0.1667, 0.1242], ["C", 0.8333, 0.5, 0.1242], ["C", 0.0, 0.8333, 0.1242], ["C", 0.0, 0.3333, 0.1242], ["Si", 0.1667, 0.6667, 0.1656], ["Si", 0.3333, 0.0, 0.1656], ["Si", 0.1667, 0.1667, 0.1656], ["Si", 0.3333, 0.5, 0.1656], ["Si", 0.5, 0.8333, 0.1656], ["Si", 0.5, 0.3333, 0.1656], ["Si", 0.6667, 0.6667, 0.1656], ["Si", 0.8333, 0.0, 0.1656], ["Si", 0.6667, 0.1667, 0.1656], ["Si", 0.8333, 0.5, 0.1656], ["Si", 0.0, 0.8333, 0.1656], ["Si", 0.0, 0.3333, 0.1656], ["C", 1.0, 0.5, 0.1793], ["C", 0.1667, 0.8333, 0.1793], ["C", 0.0, 0.0, 0.1793], ["C", 0.1667, 0.3333, 0.1793], ["C", 0.3333, 0.6667, 0.1793], ["C", 0.3333, 0.1667, 0.1793], ["C", 0.5, 0.5, 0.1793], ["C", 0.6667, 0.8333, 0.1793], ["C", 0.5, 1.0, 0.1793], ["C", 0.6667, 0.3333, 0.1793], ["C", 0.8333, 0.6667, 0.1793], ["C", 0.8333, 0.1667, 0.1793], ["Si", 1.0, 0.5, 0.2208], ["Si", 0.1667, 0.8333, 0.2208], ["Si", 0.0, 0.0, 0.2208], ["Si", 0.1667, 0.3333, 0.2208], ["Si", 0.3333, 0.6667, 0.2208], ["Si", 0.3333, 0.1667, 0.2208], ["Si", 0.5, 0.5, 0.2208], ["Si", 0.6667, 0.8333, 0.2208], ["Si", 0.5, 1.0, 0.2208], ["Si", 0.6667, 0.3333, 0.2208], ["Si", 0.8333, 0.6667, 0.2208], ["Si", 0.8333, 0.1667, 0.2208], ["C", 0.1667, 0.6667, 0.2346], ["C", 0.3333, 0.0, 0.2346], ["C", 0.1667, 0.1667, 0.2346], ["C", 0.3333, 0.5, 0.2346], ["C", 0.5, 0.8333, 0.2346], ["C", 0.5, 0.3333, 0.2346], ["C", 0.6667, 0.6667, 0.2346], ["C", 0.8333, 0.0, 0.2346], ["C", 0.6667, 0.1667, 0.2346], ["C", 0.8333, 0.5, 0.2346], ["C", 0.0, 0.8333, 0.2346], ["C", 0.0, 0.3333, 0.2346], ["H", 0.1667, 0.6667, 0.258], ["H", 0.3333, 0.0, 0.258], ["H", 0.1667, 0.1667, 0.258], ["H", 0.3333, 0.5, 0.258], ["H", 0.5, 0.8333, 0.258], ["H", 0.5, 0.3333, 0.258], ["H", 0.6667, 0.6667, 0.258], ["H", 0.8333, 0.0, 0.258], ["H", 0.6667, 0.1667, 0.258], ["H", 0.8333, 0.5, 0.258], ["H", 0.0, 0.8333, 0.258], ["H", 0.0, 0.3333, 0.258], ["O", 0.0663, 0.7485, 0.7917], ["O", 0.8149, 0.9999, 0.9162], ["Al", 0.3082, 0.2535, 0.8029], ["O", 0.8311, 0.6919, 0.9644], ["O", 0.0606, 0.0029, 0.8148], ["Al", 0.4746, 0.0908, 0.8003], ["O", 0.4888, 0.5285, 0.9655], ["Al", 0.3848, 0.7393, 0.8086], ["O", 0.1902, 0.6076, 0.7354], ["O", 0.4612, 0.8151, 0.9252], ["O", 0.6608, 0.0001, 0.6811], ["O", 0.7775, 0.1939, 0.7306], ["O", 0.5258, 0.8743, 0.7341], ["O", 0.8078, 0.1377, 0.6365], ["Al", 0.0436, 0.6417, 0.7277], ["O", 0.0212, 0.498, 0.9644], ["O", 0.6907, 0.8448, 0.6371], ["O", 0.6773, 0.4707, 0.6802], ["O", 0.3651, 0.8999, 0.8106], ["O", 0.57, 0.7996, 0.8136], ["Nb", 0.7003, 0.7776, 0.8365], ["O", 0.528, 0.2166, 0.8294], ["Nb", 0.1455, 0.4579, 0.9407], ["O", 0.1438, 0.1228, 0.7262], ["O", 0.3126, 0.5227, 0.9169], ["O", 0.915, 0.1043, 0.6924], ["Al", 0.3368, 0.8706, 0.94], ["O", 0.8303, 0.9301, 0.737], ["Al", 0.44, 0.2428, 0.8609], ["Al", 0.2083, 0.3003, 0.7127], ["O", 0.8253, 0.6294, 0.8825], ["Nb", 0.8118, 0.1635, 0.9261], ["O", 0.0225, 0.432, 0.7953], ["O", 0.31, 0.0924, 0.7912], ["O", 0.6716, 0.3179, 0.636], ["Al", 0.2586, 0.5006, 0.6618], ["O", 0.6047, 0.1435, 0.774], ["O", 0.3887, 0.6092, 0.692], ["O", 0.9977, 0.6195, 0.6895], ["O", 0.3187, 0.4203, 0.7421], ["O", 0.3616, 0.1882, 0.9613], ["Nb", 0.0565, 0.1045, 0.8492], ["Nb", 0.0746, 0.4552, 0.8345], ["O", 0.8776, 0.8554, 0.6814], ["O", 0.4825, 0.0076, 0.9624], ["O", 0.0866, 0.8155, 0.8528], ["Nb", 0.3276, 0.9766, 0.6676], ["O", 0.3339, 0.6254, 0.7778], ["Al", 0.1295, 0.8962, 0.8917], ["Al", 0.8247, 0.9882, 0.6587], ["O", 0.3107, 0.6423, 0.9653], ["O", 0.9938, 0.3294, 0.9148], ["Al", 0.9473, 0.2822, 0.7025], ["O", 0.984, 0.9933, 0.6355], ["Al", 0.6232, 0.4258, 0.8199], ["Nb", 0.721, 0.3365, 0.7578], ["O", 0.1147, 0.0535, 0.8814], ["Nb", 0.7164, 0.0043, 0.7204], ["O", 0.5064, 0.1598, 0.6797], ["Nb", 0.4906, 0.6695, 0.9369], ["Nb", 0.4071, 0.6706, 0.7296], ["Al", 0.6443, 0.5583, 0.8884], ["O", 0.5683, 0.4284, 0.8575], ["Nb", 0.8472, 0.8411, 0.9387], ["O", 0.4976, 0.0107, 0.6366], ["O", 0.4806, 0.4121, 0.7945], ["O", 0.5, 0.4745, 0.6362], ["O", 0.1907, 0.8283, 0.9644], ["O", 0.7712, 0.6458, 0.8249], ["O", 0.3542, 0.1735, 0.6366], ["O", 0.3301, 0.8515, 0.6908], ["O", 0.744, 0.4204, 0.7941], ["O", 0.1618, 0.3327, 0.9655], ["Al", 0.4979, 0.468, 0.756], ["O", 0.5845, 0.3767, 0.7424], ["O", 0.66, 0.6952, 0.917], ["O", 0.4107, 0.1632, 0.895], ["O", 0.5677, 0.4211, 0.9164], ["O", 0.1311, 0.3858, 0.6896], ["O", 0.6595, 0.3276, 0.9635], ["O", 0.0329, 0.8025, 0.7332], ["O", 0.1903, 0.3531, 0.6368], ["O", 0.6606, 0.8252, 0.9647], ["O", 0.3144, 0.6464, 0.6374], ["O", 0.2821, 0.222, 0.8413], ["O", 0.8489, 0.9595, 0.85], ["O", 0.5582, 0.6438, 0.7443], ["Al", 0.0047, 0.8551, 0.6544], ["Nb", 0.1576, 0.4333, 0.7668], ["O", 0.9858, 0.4945, 0.6354], ["O", 0.8302, 0.1698, 0.966], ["O", 0.8239, 0.3122, 0.6799], ["O", 0.2575, 0.6142, 0.8346], ["O", 0.8998, 0.478, 0.7412], ["Nb", 0.8579, 0.4972, 0.6645], ["Al", 0.6629, 0.1504, 0.6586], ["Al", 0.9094, 0.6497, 0.8507], ["O", 0.3561, 0.3269, 0.6895], ["O", 0.9762, 0.9908, 0.9649], ["O", 0.5885, 0.6752, 0.8658], ["O", 0.2572, 0.8688, 0.9068], ["O", 0.0443, 0.3035, 0.7383], ["O", 0.1642, 0.8529, 0.6357], ["Nb", 0.1672, 0.8981, 0.8127], ["O", 0.1871, 0.3124, 0.7934], ["O", 0.0435, 0.2784, 0.8515], ["O", 0.6579, 0.1844, 0.9148], ["Nb", 0.4926, 0.3372, 0.6644], ["Nb", 0.9966, 0.94, 0.7162], ["Nb", 0.5151, 0.2454, 0.9317], ["O", 0.9817, 0.8454, 0.9149], ["O", 0.8712, 0.6742, 0.6374], ["O", 0.9485, 0.5083, 0.8478], ["O", 0.1472, 0.9609, 0.6815]]}, "definitions": "The barrier for holes is the channel's valence edge less the insulator's, and that for electrons is the insulator's conduction edge less the channel's. By our own rule, the glass's valence edge passes over one filled level for every 20 anions, which in oxides usually puts it 0.2 to 0.7 eV under the highest, and with nitrogen can put it further. Its conduction edge passes over up to as many empty levels that are spread over fewer than ten atoms.", "run_times": ["r²SCAN and HSE06 on the channel's crystal (8 atoms): 8 s on 16 vCPUs (Intel Xeon).", "melt, quench and vibrations of the glass with PET-MAD, 6 runs (108 atoms): 1,263 to 2,820 s each on 4 vCPUs (AMD EPYC, Intel Xeon).", "r²SCAN relaxation of the glass in the DFT code, 6 runs (108 atoms): 169 to 514 s each on 16 vCPUs (AMD EPYC, Intel Xeon).", "levels of the glass in the DFT code, once with HSE06 and twice with dielectric-dependent PBE0, 6 runs (108 atoms): 266 to 486 s each on 16 vCPUs (AMD EPYC, Intel Xeon).", "melt and quench of the insulator on the channel with PET-MAD, 10 runs (282 atoms): 1,141 to 1,993 s each on 16 vCPUs (AMD EPYC).", "r²SCAN relaxation of the stack in the DFT code, 10 runs (378 atoms): 244 to 596 s each on 16 vCPUs (AMD EPYC, Intel Xeon)."]}